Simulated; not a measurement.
{"formula": "Sr2La3Ti2O10", "space_group": "Pm", "property": "magnetic ground state among collinear orders", "method": {"name": "r²SCAN+U (U = 1.4 eV on Ti)", "program": "dft", "known_error": "On oxides and halides with a U in our tests, it told rightly whether a magnet has a net moment or is an antiferromagnet in 158 of 184, missed measured ordered moments by 0.3 μB on average, and gave an order to 10 of 11 that really have none. Its competing phases and elements may have used any of our builds. Put on one zero, their energies agreed within 0.13 meV per atom in nine of ten, but about one magnetic run in fifty ended in another state."}, "notes": ["The moments are spins alone, and a site's is that within a sphere whose radius is about 0.4 of its atom's shortest bond.", "A label such as Ti3 counts that element's sites, in the structure's order.", "A U can give moments to a compound with one d electron that really has none, as it does the metal SrVO₃, and VO₂, whose ions really pair.", "With a U, an order of the d orbitals can distort a crystal far more than it really does."], "caution": "Some of these results are doubtful; see the notes after them.", "structure": {"cell": {"a": 6.855, "b": 5.549, "c": 12.416, "beta": 94.49}, "sites": [["Sr", "1a", 0, 0, 0], ["Sr", "1a", 0.4911, 0, 0.1126], ["Sr", "1b", 0.1308, 0.5, 0.7989], ["Sr", "1b", 0.6294, 0.5, 0.9094], ["La", "1a", 0.2721, 0, 0.5771], ["La", "1a", 0.7209, 0, 0.392], ["La", "1a", 0.7592, 0, 0.7103], ["La", "1b", 0.3536, 0.5, 0.3702], ["La", "1b", 0.8724, 0.5, 0.198], ["La", "1b", 0.8966, 0.5, 0.5117], ["Ti", "1a", 0.1247, 0, 0.2695], ["Ti", "1a", 0.373, 0, 0.8525], ["Ti", "1b", 0.2592, 0.5, 0.0602], ["Ti", "1b", 0.5031, 0.5, 0.6374], ["O", "1a", 0.0858, 0, 0.7918], ["O", "1a", 0.3947, 0, 0.3229], ["O", "1a", 0.6603, 0, 0.9069], ["O", "1a", 0.832, 0, 0.2], ["O", "1a", 0.9354, 0, 0.5593], ["O", "1b", 0.2171, 0.5, 0.5752], ["O", "1b", 0.5444, 0.5, 0.1058], ["O", "1b", 0.6806, 0.5, 0.3436], ["O", "1b", 0.7979, 0.5, 0.7053], ["O", "1b", 0.9702, 0.5, 0.9956], ["O", "2c", 0.0491, 0.2471, 0.3698], ["O", "2c", 0.181, 0.2499, 0.1663], ["O", "2c", 0.3154, 0.2454, 0.9502], ["O", "2c", 0.4362, 0.2405, 0.7406], ["O", "2c", 0.5578, 0.2529, 0.5265]], "relaxed_in": "r²SCAN+U (U = 1.4 eV on Ti)", "starting_structure": "a calculated one from the Materials Project"}, "values": {"magnetic_order": "antiferromagnetic", "kind_of_order_is_decided_in_this_method": false, "net_moment_μB_per_formula_unit": 0.0, "site_moments_μB": {"Ti3": [0.53, -0.53], "Ti4": [0.6, -0.6]}, "list_of_orders_from_another_structure_or_filling": [{"order": "parallel spins", "energy_meV_per_magnetic_atom": 0}, {"order": "spins opposed in none of the Ti–Ti pairs at 5.53 Å, none at 5.72 Å, all at 6.88 Å and all at 6.90 Å", "energy_meV_per_magnetic_atom": 3.1}, {"order": "spins opposed in none of the Ti–Ti pairs at 5.53 Å, all at 5.72 Å, none at 6.88 Å and none at 6.90 Å", "energy_meV_per_magnetic_atom": 12.0}, {"order": "spins opposed in none of the Ti–Ti pairs at 5.53 Å, all at 5.72 Å and all at 6.88 Å", "energy_meV_per_magnetic_atom": 14.2}]}, "ground_state": {"method": "r²SCAN+U", "program": "dft", "energy_above_hull_meV_per_atom": 37}, "notes_on_the_results": {"notes": ["As its structure relaxed, its spins took another pattern, or gathered on other atoms, than in any order that was first compared. In most such crystals with a gap, another of our runs found a state with parallel spins that lay nearly as low, or lower. So its lead over parallel spins may not measure their coupling, and the kind of order isn't decided.", "By their coarse meshes of k-points, the list's energies can be several meV off.", "The runs in the list of orders had another structure, spin state or filling of the orbitals than the ground state, so their energies don't measure the coupling of its spins.", "The crystal's relaxation began in space group P2_1/m with 34 atoms in the primitive cell, and didn't keep that symmetry.", "Spins are opposed in all of the Ti3–Ti3 pairs at 5.55 Å and in all of the Ti4–Ti4 pairs at 5.55 Å. The spins form (1 1 −1) layers 1.4 to 2.8 Å apart, two up and two down.", "This is the lowest state found from 26 collinear starts. The list's distances and energies, per magnetic atom, are from rougher runs with fewer k-points, on the structure to which parallel spins first relaxed. The order that ends lowest has all at 5.53 Å and all at 6.88 Å opposed. With the two compared states relaxed and with the full k-points, this state lies 20 meV per magnetic atom below parallel spins. The list leaves out further states. The atoms that count as magnetic here are half of the Ti.", "This order ends lower than any in the list, after a relaxation that shifts atoms by up to 0.28 Å.", "Parallel spins end 65 meV per magnetic atom lower from a later start than from their first one, which may come from another structure, other moments or another filling of the orbitals.", "The electrons with a U may settle in several states, and this is the lowest that a search found in this cell. The orbitals with a U have less symmetry than the starting structure, and the atoms were free to follow."]}}